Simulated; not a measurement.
{"formula": "RbPuBr5", "space_group": "C2/c", "property": "magnetic ground state among collinear orders", "method": {"name": "r²SCAN+rVV10", "program": "dft", "known_error": "On compounds of Ce, Yb and the actinides in our tests, it told rightly whether a magnet has a net moment or is an antiferromagnet in 29 of 41, and gave moments to 30 of 43 that have no magnetic order."}, "notes": ["The moments are spins alone, and a site's is that within a sphere whose radius is about 0.4 of its atom's shortest bond.", "A label such as Br2 counts that element's sites, in the structure's order.", "The values with spin–orbit coupling rest on a further run, with no atom moved and the spins started along c. All the others leave it out. A small change in an actinide's spin doesn't show that the coupling matters little.", "A partly filled 5f shell has several states in r²SCAN, and a calculation can end in one that is up to 0.1 eV per atom above the lowest, with another gap and another ranking of the magnetic orders.", "The moments on plutonium are the spins alone, without the orbital moment, which opposes the spin and is usually as large or larger. The real moments on plutonium, and their order, may be quite different, or they may vanish.", "r²SCAN puts the filled 5f levels of plutonium too high and the empty ones too low, so the real gap may be much wider than r²SCAN's, as it was by 1.5 to 2 eV in our tests of three dioxides."], "caution": "Some of these results are doubtful; see the notes after them.", "values": {"magnetic_order": "antiferromagnetic", "kind_of_order_is_decided_in_this_method": false, "net_moment_μB_per_formula_unit": 0.0, "site_moments_μB": {"Pu": [4.04, -4.04], "Br2": [0.05, -0.05], "Br3": [0.06, -0.06]}, "with_spin_orbit": {"sizes_of_spin_moments_μB": {"Pu": 3.82}}, "without_it_on_the_same_k_points": {"sizes_of_spin_moments_μB": {"Pu": 4.04}}, "list_of_orders": [{"order": "the ground state's order (spins opposed in all of the Pu–Pu pairs at 5.77 Å and all at 7.23 Å)", "energy_meV_per_magnetic_atom": -1.4}, {"order": "spins opposed in half of the Pu–Pu pairs at 5.77 Å and none at 7.23 Å", "energy_meV_per_magnetic_atom": -0.6}, {"order": "spins opposed in all of the Pu–Pu pairs at 5.77 Å and none at 7.23 Å", "energy_meV_per_magnetic_atom": -0.6}, {"order": "spins opposed in half of the Pu–Pu pairs at 5.77 Å and half at 7.23 Å", "energy_meV_per_magnetic_atom": -0.4}, {"order": "parallel spins", "energy_meV_per_magnetic_atom": 0}]}, "structure": {"cell": {"a": 12.352, "b": 7.535, "c": 11.549, "beta": 113.32}, "sites": [["Rb", "4e", 0, 0.5113, 0.25], ["Pu", "4a", 0, 0, 0], ["Br", "4e", 0, 0.0381, 0.25], ["Br", "8f", 0.1225, 0.3102, 0.0453], ["Br", "8f", 0.1999, 0.1845, 0.6188]], "relaxed_in": "r²SCAN+rVV10", "starting_structure": "a calculated one from the Alexandria database"}, "ground_state": {"method": "r²SCAN+rVV10", "program": "dft", "energy_above_hull_meV_per_atom": 52}, "notes_on_the_results": {"notes": ["By their coarse meshes of k-points, the list's energies can be several meV off.", "The crystal's relaxation moved far from the starting structure.", "The magnetic order is undecided, since the lowest states are too close to rank with confidence. One of them has a net moment of 4.0 μB per formula unit, and the values are for another. Spins are opposed in all of the Pu–Pu pairs at 5.77 Å and in all at 7.23 Å. The spins form alternating (1 0 −1) layers, 5.0 Å apart. The pairs that Br bridges at over 140° are Pu–Br–Pu at 5.77 Å (169°), all opposed.", "This is the lowest state found from 11 collinear starts. The list's distances and energies, per Pu, are from rougher runs with fewer k-points, on the structure relaxed from parallel spins. With the full k-points, and relaxed only where that promised a gain, this state lies 0.8 meV per Pu below parallel spins. Relaxing this order promised next to no gain, so its structure is the one to which the parallel start relaxed. The gap depends on the order: in r²SCAN+rVV10 and on the same k-points, another state, with a net moment of 4.0 μB per formula unit, has a gap that is 0.07 eV narrower. The list leaves out further states, from −0.4 up."]}}